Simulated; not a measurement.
{"formula": "Sr2PdAu3Ge4", "space_group": "P-4m2", "property": "electric field gradients and quadrupole couplings", "method": {"name": "r²SCAN", "program": "our DFT code", "known_error": "These runs use's own PAW data, which differ from the ground state's."}, "notes": ["The gradients are for atoms at rest. Vzz is the tensor's principal value of largest size. A coupling is the size of eQVzz/h, for the isotope's tabulated quadrupole moment Q (Stone, IAEA, INDC(NDS)-0833, 2021). A site's number counts its element's sites in the structure's order.", "Spin–orbit coupling is left out, which can move the gradients at and beside Au. In our tests it moved some heavy elements' by next to nothing, and Bi's in Bi₂Se₃ by over half."], "caution": "Some of these results are doubtful; see the notes after them.", "values": {"sites": {"Sr": {"Vzz_1e21_V_per_m2": 1.3, "asymmetry": 0.13, "isotope": "87Sr", "quadrupole_coupling_size_MHz": 9.59, "highest_NQR_line_MHz": 1.6}, "Pd": {"Vzz_1e21_V_per_m2": 2.63, "asymmetry": 0.0, "isotope": "105Pd", "quadrupole_coupling_size_MHz": 42.0, "highest_NQR_line_MHz": 12.6}, "Au1": {"Vzz_1e21_V_per_m2": 4.36, "asymmetry": 0.0, "Vzz_axis": "along c", "isotope": "197Au", "quadrupole_coupling_size_MHz": 57.7, "highest_NQR_line_MHz": 28.9}, "Au2": {"Vzz_1e21_V_per_m2": -1.92, "asymmetry": 0.04, "Vzz_axis": "along c (towards a neighbouring Ge)", "isotope": "197Au", "quadrupole_coupling_size_MHz": 25.4, "highest_NQR_line_MHz": 12.7}, "Ge1": {"Vzz_1e21_V_per_m2": -8.39, "asymmetry": 0.0, "isotope": "73Ge", "quadrupole_coupling_size_MHz": 39.8, "highest_NQR_line_MHz": 6.63}, "Ge2": {"Vzz_1e21_V_per_m2": -8.17, "asymmetry": 0.0, "isotope": "73Ge", "quadrupole_coupling_size_MHz": 38.7, "highest_NQR_line_MHz": 6.45}, "Ge3": {"Vzz_1e21_V_per_m2": 1.75, "asymmetry": 0.88, "isotope": "73Ge", "quadrupole_coupling_size_MHz": 8.28, "highest_NQR_line_MHz": 1.29}}}, "structure": {"cell": {"a": 4.494, "c": 10.454}, "sites": [["Sr", "2g", 0, 0.5, 0.247], ["Pd", "1a", 0, 0, 0], ["Au", "1b", 0.5, 0.5, 0], ["Au", "2g", 0, 0.5, 0.6334], ["Ge", "1c", 0.5, 0.5, 0.5], ["Ge", "1d", 0, 0, 0.5], ["Ge", "2g", 0, 0.5, 0.8786]], "relaxed_in": "r²SCAN", "starting_structure": "a calculated one from the Alexandria database"}, "ground_state": {"method": "r²SCAN", "program": "our DFT code", "energy_above_hull_meV_per_atom": 12, "magnetic_order": "none"}, "notes_on_the_results": {"notes": ["At Au1, a coarser mesh of k-points changes the gradient by 5%.", "At Au2, a coarser mesh of k-points changes the gradient by 25%.", "By Löwdin's projections in our DFT code, Au1's d orbitals hold 9.57 electrons, and dxy + dx²−y² − (dxz + dyz)/2 − dz² is −0.01, with z along the axis of Vzz; Au2's d orbitals hold 9.54 electrons, and dxy + dx²−y² − (dxz + dyz)/2 − dz² is −0.01, with z along the axis of Vzz. These counts move charge from anions to cations, so they compare only between sites with like neighbours, and to about 0.03 electron. A positive imbalance makes Vzz more positive, but uneven p orbitals, which aren't counted, often outweigh it.", "The gradient at Pd is what is left of large parts that cancel. In our repeats of gradients over 0.3 × 10²¹ V/m² that passed our other checks, our DFT code's and VASP's sizes differed by over a quarter at 3 of 36 sites of Pd.", "The gradient at Au1 and Au2 is less sure than the known error says. Those of linear gold(I) were 11 to 38% too small, and those of square-planar gold(III) up to 1.9 mm/s off, most of all where the measured one is near zero.", "At Sr, Pd, Ge1, Ge2 and Ge3, a coarser mesh of k-points may change the gradient by up to a quarter, or by 0.04 × 10²¹ V/m² where it is small.", "Where the asymmetry is near 1, Vzz's sign and axis say little."]}, "run_times": {"this_property": ["Our DFT code, r²SCAN single point with electric field gradients (10 atoms, 1,960 k-points): 2.9 min on 4 vCPUs (Intel Xeon).", "Our DFT code, r²SCAN single point with electric field gradients on a coarser k-mesh as a check (10 atoms, 864 k-points): 1.7 min on 4 vCPUs (Intel Xeon).", "Our DFT code, r²SCAN single point (10 atoms, 432 k-points): 46 s on 4 vCPUs (AMD EPYC).", "Together these used 21 vCPU-minutes."]}}